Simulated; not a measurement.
{"formula": "FrMnF4", "space_group": "P4/n", "property": "relaxed structure and formation energy", "method": {"name": "r²SCAN+U (U = 1.7 eV on Mn)", "program": "dft", "known_error": "On oxides and halides with a U in our tests, it missed measured formation enthalpies by 0.03 eV per atom and volumes by 1% on average."}, "notes": ["DFT took every step of the relaxation. No distortion of lower symmetry was looked for, except any that an order of spins or orbitals brings, so the crystal may be unstable against one.", "The values with spin–orbit coupling rest on a further run, with no atom moved and the spins started along c. All the others leave it out.", "The hull is built from a list of measured and predicted phases of these elements, in the same method. Most of those were relaxed by a learned potential and then loosely by DFT, which in a few left the potential's cell as it was.", "The energies of the metals with a U, and of O₂, F₂ and Cl₂, each have a shift that is fitted to measured formation enthalpies.", "In our tests on fluorides of Cr and Co, the method favoured the metal's higher valence by about 0.2 eV per metal atom, which bears on the energy above the hull.", "A label such as Fr1 counts that element's sites, in the structure's order.", "The formation energy is relative to bcc Fr (a calculated form, as the solid has never been made), Mn's fitted energy and F₂'s fitted energy.", "Nearly all the compounds of Fr from which the hull is built are copies of like elements' compounds, so a missing competing phase is likelier than usual.", "Francium has no stable isotope, so this crystal is radioactive.", "In our tests on five chlorides and bromides, the gap in r²SCAN with a U was up to 1.5 eV too narrow. We have tested no fluoride, whose gap may be several eV too narrow.", "r²SCAN+U can choose the wrong magnetic order, or give one to a crystal that really has none."], "caution": "Some of these results are doubtful; see the notes after them.", "structure": {"origin_choice": 2, "cell": {"a": 8.054, "c": 6.432}, "sites": [["Fr", "2a", 0.25, 0.75, 0], ["Fr", "2c", 0.25, 0.25, 0.0542], ["Mn", "4e", 0, 0, 0.5], ["F", "8g", 0.002, 0.7315, 0.5396], ["F", "8g", 0.0199, 0.4732, 0.7816]], "relaxed_in": "r²SCAN+U (U = 1.7 eV on Mn)", "before_relaxation": {"source": "a guess, made by putting other elements into another crystal's structure, with its cell estimated from like compounds, by learned potentials and a fit to DFT's volumes", "space_group": "P2/c", "cell": {"a": 8.071, "b": 6.468, "c": 11.361, "beta": 134.49}, "sites": [["Fr", "2e", 0, 0.436, 0.25], ["Fr", "2f", 0.5, 0.523, 0.25], ["Mn", "2a", 0, 0, 0], ["Mn", "2d", 0.5, 0, 0], ["F", "4g", 0.0009, 0.2853, 0.9813], ["F", "4g", 0.232, 0.0293, 0.2359], ["F", "4g", 0.271, 0.0413, 0.5066], ["F", "4g", 0.4597, 0.2848, 0.9865]]}}, "values": {"formation_energy_eV_per_atom": -2.946, "energy_above_hull_meV_per_atom": 0, "band_gap_eV": 2.08, "gap_is_direct": false, "least_direct_gap_eV": 2.21, "density_g_per_cm3": 5.63, "volume_Å3_per_atom": 17.38, "magnetic_order": "ferromagnetic", "kind_of_order_is_decided_in_this_method": false, "net_moment_μB_per_formula_unit": 4.0, "formation_energy_with_spin_orbit_eV_per_atom": -2.945, "band_gap_with_spin_orbit_eV": 2.08, "dimensions_of_bonding": 3, "is_polar": false, "nearest_neighbours_Å": {"Mn–F": 1.83, "Fr–F": 3.12}, "neighbours": {"Fr1": "12 F (4 at 3.15, 4 at 3.22 and 4 at 3.57 Å) [4 more F at 4.01 Å]", "Fr2": "12 F (4 at 3.12, 4 at 3.29 and 4 at 3.31 Å)", "Mn": "6 F (2 at 1.83, 2 at 1.88 and 2 at 2.18 Å) [MnF₆ octahedron, uneven bonds]", "F1": "2 Mn at 1.88 and 2.18 Å (165° apart) and 2 Fr at 3.31 and 3.57 Å", "F2": "1 Mn at 1.83 Å and 4 Fr at 3.12 to 3.29 Å"}, "lowest_mixture_of_other_formulas": [{"formula": "Fr2MnF6", "space_group": "Fm-3m", "share_of_atoms": 0.5, "formation_energy_eV_per_atom": -2.915, "structure_is_by_analogy": true}, {"formula": "FrMn2F6", "space_group": "Imma", "share_of_atoms": 0.5, "formation_energy_eV_per_atom": -2.959, "structure_is_by_analogy": true}], "energy_above_that_mixture_meV_per_atom": -9}, "notes_on_the_results": {"notes": ["The crystal's relaxation began in space group P2/c with 24 atoms in the primitive cell, and ended within 0.03 Å of the higher symmetry of space group P4/n.", "Through its 6 F, Mn shares corners with 4 Mn (Mn–F–Mn 165°). That count leaves out Fr.", "Another structure of this formula, one built by analogy with a form of CsVF₄, in space group P2/c, is level with the crystal, and has nearly the same volume.", "The magnetic order is undecided, since the lowest states are too close to rank with confidence.", "The gap depends on the order: in r²SCAN+U and on the same k-points, another state, with opposed spins and no net moment, has a gap that is 0.11 eV wider.", "Occupations of the d shells' natural orbitals, out of 1 for each spin, with U = 1.7 eV on Mn: Mn, majority 1.00, 0.99 × 2, 0.97, 0.39 and minority 0.21, 0.10, 0.09, 0.07, 0.06.", "The electrons with a U may settle in several states, and this is the lowest that a search found in this cell.", "The band gap is indirect, from Z to a point near k = (0.43, 0.11, 0). Both edges of the gap belong to the majority spin. The least direct gap within one spin lies at a point near k = (0.31, 0.01, 0). Here k is in the reciprocal axes of the conventional cell."]}, "run_times": {"relaxation_and_ground_state": ["r²SCAN+U single point, 5 runs (24 atoms, spin-polarised): from 63 s (18 k-points, light settings) to 2.3 min (24 k-points) on 4 vCPUs (Intel Xeon), summing to 8.0 min.", "r²SCAN+U single point, 15 runs (spin-polarised, light settings): from 15 s (24 atoms, 3×3×3 k-mesh) to 67 s (48 atoms, 8 k-points) on 16 vCPUs (Intel Xeon), summing to 9.6 min.", "r²SCAN+U search for the lowest filling of the orbitals, 2 runs (24 atoms, 8 k-points, spin-polarised, light settings): 42 to 62 s each on 4 vCPUs (Intel Xeon).", "r²SCAN+U relaxation, 5 runs (spin-polarised): from 2.5 min (24 atoms, 120 k-points, 2 steps) to 16 min (48 atoms, 12 k-points, 17 steps) on 16 vCPUs (Intel Xeon), summing to 31 min.", "r²SCAN+U single point with band energies, 4 runs (24 atoms, spin-polarised): from 51 s (3×3×3 k-mesh, bands at 23 k-points) to 2.8 min (120 k-points, bands at 73 k-points) on 16 vCPUs (Intel Xeon), summing to 7.7 min.", "r²SCAN+U+SOC single point with band energies (24 atoms, 3×3×3 k-mesh, bands at 23 k-points): 6.7 min on 16 vCPUs (Intel Xeon).", "Together these used 15 vCPU-hours."]}}